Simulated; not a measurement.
{"formula": "Ni4B3", "space_group": "Pnma", "property": "relaxed structure and ground state", "method": {"name": "rVV10", "program": "VASP 6.6.1", "in_general": "The crystal is relaxed with density functional theory in VASP, a plane-wave PAW code, using rVV10, a nonlocal van der Waals functional, with spin. DFT starts from a learned potential's guess (PET-MAD or PET-OMat) where that lies near the starting structure, and from the starting structure too where the guess goes far. A few collinear magnetic orders are tried wherever a moment survives, and the relaxation keeps the starting symmetry unless such an order lowers it. All this is at 0 K, for perfectly ordered crystals, without zero-point energy, spin–orbit coupling or a Hubbard U. VASP gives the energies, forces and stresses, and our own optimiser moves the atoms and the cell, with the stress corrected for the finite cutoff."}, "structure": {"cell": {"a": 12.025, "b": 3.005, "c": 6.616}, "sites": [["Ni", "4c", 0.05, 0.25, 0.2512], ["Ni", "4c", 0.1235, 0.25, 0.6715], ["Ni", "4c", 0.3, 0.25, 0.883], ["Ni", "4c", 0.3512, 0.25, 0.4945], ["B", "4c", 0.0245, 0.25, 0.9393], ["B", "4c", 0.243, 0.25, 0.1855], ["B", "4c", 0.4617, 0.25, 0.9786]], "relaxed_in": "rVV10", "starting_structure": "a measured one from the Crystallography Open Database", "before_relaxation": {"space_group": "Pnma", "cell": {"a": 11.954, "b": 2.982, "c": 6.568}, "sites": [["Ni", "4c", 0.0503, 0.25, 0.249], ["Ni", "4c", 0.1244, 0.25, 0.6675], ["Ni", "4c", 0.2998, 0.25, 0.8788], ["Ni", "4c", 0.3516, 0.25, 0.4912], ["B", "4c", 0.0315, 0.25, 0.9328], ["B", "4c", 0.2435, 0.25, 0.1792], ["B", "4c", 0.4644, 0.25, 0.9815]]}}, "values": {"volume_Å3_per_atom": 8.54, "density_g_per_cm3": 7.42, "formation_energy_eV_per_atom": -0.212, "band_gap_eV": 0.0, "magnetic_order": "none"}, "measured": ["Measured at an unlisted temperature: a = 11.954 Å, b = 2.982 Å and c = 6.568 Å (Acta Chemica Scandinavica, 1967; COD 1510943). The relaxed volume is 2.1% larger. In the measured cell, the relaxed fractional coordinates put every atom within 0.10 Å of its measured place. One B atom's 2 nearest B in the measured crystal lie at a mean of 1.89 Å, and in the relaxed one the same atoms lie at a mean of 1.80 Å. Either the calculation or the measurement may be at fault, since published coordinates are often much less sure than the cell."], "notes_on_the_results": {"notes": ["Relaxed Ni₄B₃: space group Pnma, 28 atoms in the primitive cell, 8.54 Å³ per atom, 7.42 g/cm³", "Neighbours: Ni1 has 7 B at 2.08 to 2.36 Å and 6 Ni (2 at 2.51, 2 at 2.56 and 2 at 2.62 Å). Ni2 has 6 B at 2.13 to 2.22 Å and 7 Ni at 2.54 to 2.63 Å. Ni3 has 4 B (1 at 2.04, 2 at 2.06 and 1 at 2.11 Å) and 8 Ni at 2.47 to 2.64 Å. Ni4 has 6 B at 2.13 to 2.42 Å and 7 Ni at 2.47 to 2.64 Å. B1 and B3 have 2 B at 1.79 to 1.80 Å (113 to 115° apart) and 7 Ni at 2.04 to 2.22 Å. B2 has 9 Ni at 2.06 to 2.42 Å.", "Formation energy: −0.212 eV per atom, from ferromagnetic fcc Ni (space group Fm-3m) and α-rhombohedral B (space group R-3m).", "Magnetism: no moments. No lower state came from starting with parallel or opposed spins.", "Band gap (rVV10): none, so it is a metal. The density of states at the Fermi level, averaged over about 0.1 eV, is 0.42 per eV per atom."]}, "run_times": {"this_calculation": ["The learned potential PET-OMat, first guess at the structure, which DFT may not use (28 atoms): 8 s on 4 vCPUs (Intel Xeon).", "VASP, rVV10 single point, 12 runs: from 3.5 min (28 atoms, 20 k-points, spin-polarised, light settings) to 21 min (56 atoms, 72 k-points, spin-polarised, light settings) on 32 vCPUs, summing to 80 min.", "The learned potential PET-OMat, finite-difference Hessian to precondition DFT's relaxation (28 atoms): 10 s on 4 vCPUs (Intel Xeon).", "VASP, rVV10 relaxation (28 atoms, 84 k-points, 4 steps): 12 min on 32 vCPUs (Intel Xeon).", "VASP, rVV10 single point with band energies (28 atoms, 198 k-points, bands at 128 k-points): 17 min on 32 vCPUs (AMD EPYC).", "Together these used 58 vCPU-hours."]}}